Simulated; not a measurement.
{"formula": "SeO2", "space_group": "Pmc2_1", "property": "core-level shift in X-ray photoemission", "of": {"line": "Se 3d", "reference": "2H-NbSe₂, in space group 194"}, "method": {"name": "r²SCAN without spin–orbit coupling, with a core electron taken out of one atom in a supercell of 96 atoms, and the valence electrons relaxed (ΔSCF). Our own script subtracts the reference crystal's result", "program": "VASP 6.6.1, with our DFT code and pydefect 0.10.1 for a charged supercell's images", "known_error": "In our tests on 16 lines of oxides with a gap, 11 shifts were 0.4 to 1.5 eV above the measured ones, by 1.1 on average, and the others, which were Ti's and those of the narrow-gap Bi₂O₂Se, were up to 0.8 below them."}, "notes": ["The hole leaves the supercell charged. The screening part includes a correction of +0.42 eV for its periodic images, with the electrons' permittivity of 3.3 to 4.7 that our DFT code gives in r²SCAN.", "Where Se is bonded to oxygen or fluorine, as here, its line is less sure than usual. In our tests on oxides, a second code's shifts differed from VASP's by 0.3 to 0.5 eV.", "Counted from the valence band's top, as the known error's measurements of such crystals are too, a shift tells as much of that top as of the atom's charge. Counted from the Fermi level, as most spectra are, the line would lie higher by up to that top's real distance from the conduction band. The top is r²SCAN's, whose error differs between kinds of state, so a small shift between two crystals with unlike tops may be the functional's.", "The sites of Se are numbered as the structure lists them, and a value without a site is the mean over its atoms.", "A positive shift is a higher binding energy than the reference's. The initial-state part is from the level's depth in the ground state, and the screening part is positive where the hole is screened less well than in the reference. Satellites, vibrations and surfaces are left out.", "The level's depth is from the crystal's own cell, and the screening part from two runs of the supercell with the same settings, with the hole and without. There the hole's atom is a species of its own, and the others may have softer PAW files.", "The reference was calculated at its measured structure.", "The remaining notes are on the crystal's structure and ground state.", "The gap in r²SCAN+rVV10 is typically 20 to 30% too narrow, by our tests."], "structure": {"cell": {"a": 5.081, "b": 4.496, "c": 14.602}, "sites": [["Se", "2a", 0, 0.0252, 0], ["Se", "2a", 0, 0.4576, 0.2522], ["Se", "2b", 0.5, 0.1651, 0.6892], ["Se", "2b", 0.5, 0.4123, 0.9418], ["O", "2a", 0, 0.1024, 0.2321], ["O", "2a", 0, 0.3264, 0.474], ["O", "2b", 0.5, 0.0254, 0.5864], ["O", "2b", 0.5, 0.4428, 0.3397], ["O", "4c", 0.249, 0.4409, 0.669], ["O", "4c", 0.2502, 0.1366, 0.9195]], "relaxed_in": "r²SCAN+rVV10", "starting_structure": "a calculated one from the Materials Project"}, "values": {"binding_energy_from_the_valence_band_top_eV": 56.65, "binding_energy_shift_eV": 3.55, "initial_state_part_eV": 1.92, "screening_part_eV": 1.63, "binding_energy_from_the_valence_band_top_by_site_eV": {"Se1": 56.68, "Se2": 56.63, "Se3": 56.62, "Se4": 56.67}, "binding_energy_shift_by_site_eV": {"Se1": 3.58, "Se2": 3.53, "Se3": 3.52, "Se4": 3.57}, "initial_state_part_by_site_eV": {"Se1": 1.94, "Se2": 1.89, "Se3": 1.9, "Se4": 1.94}, "screening_part_by_site_eV": {"Se1": 1.63, "Se2": 1.64, "Se3": 1.62, "Se4": 1.62}, "counted_from": "the valence band's top", "reference_counted_from": "the Fermi level"}, "ground_state": {"method": "r²SCAN+rVV10", "program": "our DFT code", "energy_above_hull_meV_per_atom": 0, "magnetic_order": "none"}, "run_times": {"this_property": ["Our DFT code, r²SCAN DFPT permittivity and Born charges with their ground state (24 atoms, 32 k-points, further k-points of its own for the field's response): 28 s on 16 vCPUs (AMD EPYC).", "pydefect, image-charge correction: 2 s on 4 vCPUs (AMD EPYC).", "Its runs, timed or not, include those on its reference."]}}